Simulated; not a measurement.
{"formula": "CaLa2Pd4Ge3", "space_group": "P-4m2", "property": "optical response and colour of a metal", "method": {"name": "r²SCAN", "program": "dft", "known_error": "In our tests on 21 metals, its reflectance near 633 nm missed the measured one by 4 percentage points in the median, but by 19 to 28 in copper, TiN and AuAl₂, and in an earlier test by 38 in VN."}, "notes": ["The spectrum is that of independent particles, without local fields or spin–orbit coupling. The free electrons' damping isn't calculated, but taken as 0.1 eV. The transitions between bands are smeared by 0.1 eV, and their lifetimes, which would smooth peaks and dips, are left out.", "A reflectance is a flat surface's at normal incidence, and the colour is that of its mirror reflection in daylight. They and ε are means over polarisations. The film is free-standing and has that mean ε, and the sunlight is AM1.5G. The sphere is far smaller than the wavelength, and a value for a range is a mean over photon energy. The dip is the lowest clear local minimum from 390 to 750 nm, and its place is only rough.", "r²SCAN misplaces the f levels of La, so the transitions from or to them are unreliable.", "The lowest plasmon is taken as the first energy at which ε₁ rises through zero with an ε₂ under 2, or under 5 if that zero is sharp. The strongest peak of energy loss can lie far higher. Over 8 eV ε₁ often grazes zero, so the plasmon can be many eV wide, and another zero could have counted. Its energy hasn't been tested against measurement."], "values": {"unscreened_plasma_energy_of_free_electrons_eV": 3.54, "least_unscreened_plasma_energy_over_polarisations_eV": 2.88, "polarisation_of_plasmon_and_onset": "across c", "lowest_plasmon_eV": 12.71, "interband_onset_eV": null, "reflectance_percent": {"450 nm": 41, "550 nm": 44, "633 nm": 47, "650 nm": 48}, "permittivity_at_633_nm": {"ε1": -0.39, "ε2": 12}, "dip_in_reflectance": {"wavelength_nm": 410, "reflectance_percent": 39}, "interband_ε2": {"0.5 eV": 58, "0.75 eV": 40, "1 eV": 27, "1.25 eV": 20, "1.5 eV": 17, "2 eV": 11, "3 eV": 10, "5 eV": 6.9}, "plasmonic_quality_−ε1/ε2_at_633_nm": 0.03, "colour_CIELAB": {"L*": 72, "a*": 0, "b*": 3, "C*": 3}, "sunlight_absorbed_by_an_opaque_piece_percent": 47, "daylight_through_a_10_nm_film_percent": 36, "width_of_hyperbolic_range_eV": 0.0, "absorption_of_a_small_sphere_in_water_um2_per_um3": {"400 to 700 nm": 19, "700 to 1350 nm": 8.0}, "mean_interband_ε2_from_800_to_2500_nm": 30}, "structure": {"cell": {"a": 4.349, "c": 10.991}, "sites": [["Ca", "1a", 0, 0, 0], ["La", "2g", 0, 0.5, 0.2734], ["Pd", "1c", 0.5, 0.5, 0.5], ["Pd", "1d", 0, 0, 0.5], ["Pd", "2g", 0, 0.5, 0.846], ["Ge", "1b", 0.5, 0.5, 0], ["Ge", "2g", 0, 0.5, 0.6212]], "relaxed_in": "r²SCAN", "starting_structure": "a calculated one from the Alexandria database"}, "ground_state": {"method": "r²SCAN", "program": "dft", "energy_above_hull_meV_per_atom": 80, "magnetic_order": "none"}, "notes_on_the_results": {"notes": ["The free electrons' plasma energy is 3.54 eV (3.8 across c and 2.9 along c). The plasmon is given for light polarised across c, where the crystal conducts best. That polarisation's ε₁ first rises through zero at 1.64 eV, but with an ε₂ of 12 that is too damped to count as a plasmon. The lowest zero that is sharp, or has little loss, is the plasmon at 12.71 eV.", "For light polarised across c, the ε₂ of the transitions between bands is already over 1 at 0.3 eV, the lowest energy that is looked at, so no onset is given. A clear window, in which it stays under 1 just above the plasmon, is looked for only where the plasmon lies under 5 eV.", "At 633 nm, by axis, ε is 1.8 + 12i across c and −4.8 + 12i along c. Depending on the polarisation, it reflects 42% across c and 55% along c, a contrast of 13 points.", "The absorption of a small sphere of it in water has no strong, clear peak between 0.5 and 5 eV, but rises to 62 μm² per μm³ by 5 eV. The sphere's plasmon needs ε₁ near −3.5 and a small ε₂.", "From 4.12 eV to 5.47 eV, ε₁ is negative for one polarisation and positive for another, and that is the widest of several such stretches. But to count as hyperbolic it has to be larger in size than ε₂ in both, and no such range is 0.05 eV wide. Within that stretch it comes nearest at 4.44 eV, where ε is 0.97 + 7.4i across c and −2.4 + 6.4i along c."]}, "run_times": {"this_property": ["r²SCAN single point with independent-particle optics (10 atoms, 294 k-points, 147-point k-mesh for the optics, 185 bands, k·p interpolation between the k-points): 2.2 min on 4 vCPUs (AMD EPYC)."]}}